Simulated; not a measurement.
{"reaction": "SBr2 → SBr + Br", "what": "Loss of Br from sulfur dibromide as a radical, in the gas", "about": "Each species is calculated as one uncharged molecule in vacuum, in its lowest form found, whatever its form in a real solid, liquid or vapour. Molecules are chosen to fill series, and some have never been made.", "series": ["Loss of Br from MBr2 as a radical, in the gas", "Loss of X from SX2 as a radical, in the gas"], "method": {"program": "The DFT code, in Gaussian basis sets, with all electrons and scalar relativity (X2C).", "structures": "Shapes, conformers and spins were searched with the learned potential OrbMol-v2. The lowest few of each spin were then relaxed in PBE0-D3(BJ), which also gave the harmonic vibrations. That used x2c-TZVPPall on C and H, and the energies' basis on other atoms.", "energies": "Single points on those structures, each with a search for lower electronic states, in x2c-TZVPPall (quadruple zeta from K on) with added diffuse functions, and with no counterpoise correction. Open shells are unrestricted, and so is a singlet where that lowers it. Each species has the spin that is lowest in ωB97M-V, which is the main method. ωB97M(2) is a double hybrid.", "CCSD(T)": "On restricted Hartree–Fock orbitals, in x2c-TZVPPall, plus MP2's change on going to x2c-QZVPPall with added diffuse functions. Hf to Hg instead have cc-pwCVTZ-PP and cc-pwCVQZ-PP, with core potentials. The valence is correlated, with any shells just under it, and the rest is frozen. It isn't extrapolated to a complete basis.", "thermal_terms": "An ideal gas at 1 bar, of rigid rotors with PBE0-D3(BJ)'s unscaled harmonic vibrations. The entropy of modes under about 100 cm⁻¹ is damped by Grimme's formula. Only one conformer counts, so entropies and free energies of floppy molecules are rough. All the methods share these terms, and the spin–orbit shift.", "charges_and_bond_orders": "Intrinsic charges and spin populations come from the DFT code's own form of intrinsic atomic orbitals, and bond orders are Wiberg–Mayer indices in similar orbitals.", "spin_orbit_coupling": "Only degenerate radicals' first-order lowering is counted, from their PBE0 orbitals, or for a free atom from the DFT code's built-in PBE atom."}, "check_against_measurements": "This reaction counts as unchecked, as the check had too few cases like it. On 36 measured main-group bond enthalpies (nearly all to H, halogens or alkyls, and none of them to Ga or In), ωB97M-V is off by a mean of 10 kJ/mol (3.1%), and passes the marks that were set beforehand.", "check_of_the_search": "Of 139 random reactions that were searched again, with 2.5 times the effort and other random starts, 0 of 263 species and 2 of 32 saddles came out over 4 kJ/mol lower. The largest fall in a barrier was 41 kJ/mol (13%). The reaction enthalpies moved by a mean of 0.1 kJ/mol (0.04%). That leaves out 1 whose repeat hadn't ended.", "products_less_reactants": {"enthalpy_at_298_K_kJ_per_mol": {"ωB97M-V": 196.9, "PBE0-D3(BJ)": 205.1, "r²SCAN-D4": 204.4, "ωB97M(2)": 201.6, "CCSD(T)": 196.6}, "agreement": "The 5 values agree on its sign. They span 9 kJ/mol, or 4% of ωB97M-V's.", "its_parts_kJ_per_mol": {"ωB97M-V electronic energy": 218.0, "spin–orbit shift": -20.6, "PBE0-D3(BJ) zero-point energy": -3.0, "heating to 298 K": 2.5}, "PBE0-D3(BJ)_entropy_at_298_K_J_per_mol_K": 116, "ωB97M-V_Gibbs_energy_at_1_bar_kJ_per_mol": {"298 K": 162, "500 K": 138, "700 K": 114}, "D3(BJ)_dispersion's_part_of_PBE0's_value_kJ_per_mol": 5.7}, "the_broken_bond_in_PBE0-D3(BJ)": {"ligand": "Br", "distances_Å": {"S–Br": 2.171}, "bond_order": 0.99, "relaxed_force_constant_N_per_m": 239, "ligand's_intrinsic_charge_e": -0.05, "ligand's_Bader_charge_e": -0.08, "electronic_energy_to_part_the_unrelaxed_fragments_kJ_per_mol": 228, "their_relaxation_afterwards_kJ_per_mol": {"the rest": -2, "the ligand": 0}}, "ceilings_on_the_rate": {"method": "A rough ceiling, as no path was searched: the equilibrium constant, times the rate at which the two products would rejoin if every collision of hard spheres 5 Å across did so, and at most kT/h. A barrier to rejoining, a change of spin or the need to line up makes the real rate lower, perhaps by powers of ten. It's the forward rate alone, in the high-pressure limit, so a small molecule at a reactor's pressure can be far slower, and a surface far faster. The rates aren't checked against measurements, and an error of 10 kJ/mol changes one 8-fold at 300 °C. The methods share their entropies, whose error can be tenfold too, and isn't in the spread.", "200 °C": {"log10_of_the_rate_per_s": {"ωB97M-V": -5.9, "PBE0-D3(BJ)": -6.8, "r²SCAN-D4": -6.7, "ωB97M(2)": -6.4, "CCSD(T)": -5.9}, "spread_across_methods_in_powers_of_ten": 0.9, "in_ωB97M-V": {"set_by": "the products' parting", "ΔH_kJ_per_mol": 198, "log10_of_the_prefactor_of_exp(−ΔH/RT)_per_s": 15.9}}, "300 °C": {"log10_of_the_rate_per_s": {"ωB97M-V": -2.1, "PBE0-D3(BJ)": -2.9, "r²SCAN-D4": -2.8, "ωB97M(2)": -2.5, "CCSD(T)": -2.1}, "spread_across_methods_in_powers_of_ten": 0.8, "in_ωB97M-V": {"set_by": "the products' parting", "ΔH_kJ_per_mol": 198, "log10_of_the_prefactor_of_exp(−ΔH/RT)_per_s": 15.9}}, "400 °C": {"log10_of_the_rate_per_s": {"ωB97M-V": 0.5, "PBE0-D3(BJ)": -0.1, "r²SCAN-D4": 0.0, "ωB97M(2)": 0.2, "CCSD(T)": 0.6}, "spread_across_methods_in_powers_of_ten": 0.7, "in_ωB97M-V": {"set_by": "the products' parting", "ΔH_kJ_per_mol": 199, "log10_of_the_prefactor_of_exp(−ΔH/RT)_per_s": 16.0}}}, "species": [{"species": "SBr2", "name": "sulfur dibromide", "formula": "Br2S", "spin": "singlet", "starts_relaxed": {"by the learned potential": 8, "by DFT, until clearly higher": 3}, "in_PBE0-D3(BJ)": {"bonds_to_the_centre": [{"ligand": "Br", "count": 2, "distances_Å": {"S–Br": 2.171}, "bond_order": 0.99, "relaxed_force_constant_N_per_m": 239, "ligand's_intrinsic_charge_e": -0.05}], "angles_degrees": {"Br–S–Br": [105]}, "centre's_charge_e": {"intrinsic": 0.09, "Bader": 0.15}, "dipole_moment_D": 0.02, "highest_filled_level_eV": -7.0, "orbital_gap_eV": 4.14, "zero_point_energy_kJ_per_mol": 5.9, "entropy_at_298_K_J_per_mol_K": 304, "strongest_harmonic_infrared_bands_[cm⁻¹,km/mol]": [[418, 2], [431, 41]], "atoms_Å": "S 0.000 0.000 0.000; Br -1.570 -0.806 -1.265; Br -0.825 1.847 0.788"}}, {"species": "SBr", "name": "sulfur monobromide", "formula": "BrS", "spin": "doublet", "⟨S²⟩_in_ωB97M-V": 0.754, "starts_relaxed": {"by the learned potential": 8, "by DFT, until clearly higher": 1}, "in_PBE0-D3(BJ)": {"bonds_to_the_centre": [{"ligand": "Br", "count": 1, "distances_Å": {"S–Br": 2.119}, "bond_order": 1.28, "relaxed_force_constant_N_per_m": 303, "ligand's_intrinsic_charge_e": 0.05}], "centre's_charge_e": {"intrinsic": -0.05, "Bader": 0.03}, "centre's_intrinsic_spin_population": 0.84, "dipole_moment_D": 0.44, "highest_filled_level_eV": -6.92, "orbital_gap_eV": 2.47, "zero_point_energy_kJ_per_mol": 2.8, "entropy_at_298_K_J_per_mol_K": 245, "strongest_harmonic_infrared_bands_[cm⁻¹,km/mol]": [[474, 10]], "atoms_Å": "S 0.000 0.000 0.000; Br -0.169 0.482 2.057"}}, {"species": "Br", "name": "bromine atom", "formula": "Br", "smiles": "[Br]", "spin": "doublet", "⟨S²⟩_in_ωB97M-V": 0.752}], "run_times": ["search over shapes, conformers and spins, with the learned potential OrbMol-v2, 2 runs (2 to 3 atoms): 8 to 11 s each on 4 vCPUs (AMD EPYC, Intel Xeon).", "PBE0-D3(BJ) relaxations and vibrations, in the DFT code, 3 runs (1 to 3 atoms): 7 to 117 s each on 4 vCPUs (AMD EPYC, Intel Xeon).", "single points in four functionals, with PBE0's charges and bond orders, in the DFT code, 3 runs (1 to 3 atoms): 12 to 68 s each on 4 vCPUs (AMD EPYC, Intel Xeon).", "CCSD(T) in a triple-zeta basis, and MP2 in a quadruple-zeta one, in the DFT code (3 atoms): 11 s on 8 vCPUs (AMD EPYC).", "CCSD(T) in a triple-zeta basis, and MP2 in a quadruple-zeta one, in the DFT code, 2 runs (1 to 2 atoms): 4 to 13 s each on 4 vCPUs (AMD EPYC).", "PBE0-D3(BJ) single points of the two unrelaxed fragments, in the DFT code (2 atoms): 5 s on 4 vCPUs (AMD EPYC)."]}